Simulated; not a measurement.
{"film": "amorphous In–Ga oxide (In:Ga = 1:2)", "defect": "an oxygen vacancy", "method": "Plane-wave PAW DFT in VASP 6.6.1, with the potentials In_d, Ga_d_GW, Zn, O and H, at 450 eV, in a periodic amorphous cell of about 72 metal atoms, made self-consistent at the one k-point (¼, ¼, ¼). Each run begins with a rough one in PBEsol, which in a charged cell gives a BRMIX warning, as it starts from neutral atoms. Every run is a single point at a structure that r²SCAN relaxed in our DFT code, in a cell that a learned potential had quenched. A defect's structure is a minimum from a search about one site. It needn't be the lowest there, nor its charge the stable one. The cell has one defect for about 100 O, and a uniform background cancels any charge. Its O are matched to the perfect film's by the least movement, which also names any vacant site, and a distance from the defect is from the nearest of that site and its H. The O K edge is the absorption of X-rays by one O's 1s electron, in the dipole approximation, as the mean of three polarisations. The cell is made self-consistent, without spin, with a whole 1s electron or half of one taken from that O and from the cell, in the meta-GGA r²SCAN or LAK. With that density held, the empty levels are found at four special k-points. A line's energy is its level, plus the cost in total energy of the whole hole in the same functional, plus one constant for each method, which puts crystalline ZnO's highest peak at 537.6 eV, the median of seven published spectra, which span 1.1 eV. Lines are Gaussians, 1 eV wide at half height, and there are no vibrations or excitations of a second electron. Everything is for 528 to 548 eV. The edge is where the cross-section first reaches 0.25 Mb, the mean energy is weighted by it, and a peak is a maximum that stands out by 3% of the highest. An initial-state shift is the depth of r²SCAN's 1s level with no hole, less the mean in the perfect cell. For that, the levels of the half of the atoms that lie furthest from the defect are aligned with the perfect cell's. The O is the hydroxyl's, or at a vacancy the one within 4 Å whose level the vacancy changes most, up or down. It's compared with the O at the same site of the perfect film. A film's spectrum would be the mean over all its O. The initial-state shifts aren't corrected for the charged defect's periodic images or background. In, Ga and Zn count as bonded to O within 2.65, 2.35 and 2.5 Å, and to H within 2.45, 2.2 and 2.25, and H to O within 1.3.", "film's_making": "The film is modelled by 8 cubic, periodic and stoichiometric cells of 180 atoms, with no surface and no hydrogen of their own. A learned potential cooled each from a melt, at 10 K/ps from 1,900 to 700 K, at no pressure. r²SCAN relaxed the cells to zero pressure, though a cube keeps a shear stress of about 1 GPa, and aged them: it put a vacancy (neutral, and +2) or a proton at each O, or a hydride beside each metal atom, relaxed, undid that and relaxed again, and kept any form that was over 0.04 eV lower with no O–O or metal–metal bond. A wider search can still find lower ones. A sputtered or ALD film isn't made so, and its structure may differ.", "known_errors": "At three sites in r²SCAN with a whole hole, a 3×3×3 mesh in place of the four k-points changed the cross-section by 1% on average, and moved the edge and peaks by at most 0.1 eV, though a faint peak can come or go. No larger cell was tried, and no second code has repeated a spectrum.", "lab_check": "Six measured peaks of crystalline β-Ga₂O₃, In₂O₃ and Mg(OH)₂ were compared with our nearest ones. On the scale that we had fixed beforehand, from the highest peaks of ZnO and MgO, r²SCAN's with a whole hole were 1.0 eV off on average, or 30% of the peaks' spacing, which misses our bar of 15%. That matched different peaks of MgO, so after seeing the spectra we set the scale here on ZnO alone. On it the miss is 0.5 eV (15%) with a whole hole in either functional, which is no fresh test. Half a hole does as well on the oxides, but gives no separate first peak in the hydroxide. The heights weren't checked, and we found no measured spectrum of a film like these or of a defect.", "series": "O K edges: oxygen vacancies in amorphous In–Ga oxide (In:Ga = 1:2)", "cell": {"name": "cell 8, site 95", "atoms_with_no_defect": "In24 Ga48 O108", "side_Å": 13.18, "film's_density_g/cm³": 5.82}, "charge": "+2", "metals_about_the_vacant_site_in_the_perfect_film": "InGa3", "atoms_within_4_Å_of_the_defect_or_described_below,_by_their_numbers_in_this_cell,_xyz_in_Å": "the vacant site: 0.00 0.00 0.00; O 124: 0.26 0.42 1.51; Ga 62: -1.02 -0.89 1.17; Ga 41: 0.16 2.10 0.85; O 166: -2.48 -0.15 0.23; O 162: -1.17 -2.51 0.17; O 106: 1.47 -2.20 0.91; In 9: -2.15 1.17 -1.45; O 95: 1.49 2.44 -0.39; O 176: -1.31 2.65 -0.26; O 149: -0.24 1.21 -2.79; Ga 39: 2.75 -1.54 -0.24; O 87: 3.15 -0.02 0.73; O 109: 2.46 -1.17 -2.01; Ga 35: 0.45 -3.45 0.05; O 82: -1.46 -1.24 2.92; In 17: 2.32 -0.51 2.58; In 12: 0.59 3.16 -2.20; In 19: 1.34 -0.15 -3.72", "O": "atom 106", "is": "the most changed O within 4 Å", "neighbours_(and_how_many_O_each_metal_has)": "Ga at 1.83 Å (4 O), Ga at 1.85 Å (4 O), In at 2.53 Å (6 O)", "from_the_defect_Å": 2.79, "in_the_perfect_film": "Ga at 1.85 Å (4 O), Ga at 1.89 Å (4 O), In at 2.45 Å (5 O)", "moved_from_there_Å": 0.31, "initial-state_shift_in_r²SCAN_eV": -0.1, "of_which_the_change_from_the_perfect_film_eV": -0.41, "absorption_in_the_perfect_film": {"cross-section_in_Mb_at_every_0.5_eV_from_528_eV": {"r²SCAN, whole hole": "0.00 0.00 0.00 0.00 0.00 0.00 0.02 0.07 0.17 0.42 0.81 1.15 1.20 1.02 0.95 1.01 0.90 0.79 0.82 0.77 0.68 0.58 0.50 0.47 0.41 0.36 0.35 0.37 0.39 0.41 0.41 0.40 0.38 0.35 0.36 0.38 0.40 0.39 0.38 0.38 0.37", "r²SCAN, half a hole": "0.00 0.00 0.00 0.00 0.00 0.01 0.04 0.09 0.20 0.37 0.62 0.90 1.01 0.96 1.06 1.17 1.11 1.07 1.10 1.05 0.92 0.79 0.73 0.63 0.56 0.48 0.45 0.45 0.48 0.51 0.51 0.48 0.43 0.43 0.43 0.45 0.46 0.45 0.43 0.42 0.41", "LAK, whole hole": "0.00 0.00 0.00 0.00 0.00 0.00 0.03 0.07 0.18 0.45 0.83 1.14 1.18 0.98 0.91 0.97 0.89 0.80 0.78 0.70 0.62 0.54 0.48 0.45 0.39 0.36 0.36 0.39 0.40 0.40 0.39 0.38 0.38 0.35 0.36 0.38 0.39 0.38 0.37 0.37 0.37"}, "peaks_in_eV_(and_Mb)": {"r²SCAN, whole hole": "533.8 (1.22), 535.5 (1.01), 542.8 (0.41)", "r²SCAN, half a hole": "533.9 (1.01), 535.5 (1.17), 542.8 (0.52)", "LAK, whole hole": "533.8 (1.21), 535.5 (0.97), 542.0 (0.40)"}, "edge_eV": {"r²SCAN, whole hole": 532.21, "r²SCAN, half a hole": 532.17, "LAK, whole hole": 532.16}, "mean_energy_eV": {"r²SCAN, whole hole": 538.4, "r²SCAN, half a hole": 538.73, "LAK, whole hole": 538.39}}, "absorption_with_the_defect": {"cross-section_in_Mb_at_every_0.5_eV_from_528_eV": {"r²SCAN, whole hole": "0.00 0.00 0.00 0.00 0.00 0.01 0.05 0.12 0.26 0.49 0.74 1.00 0.98 0.84 0.86 0.94 0.91 0.85 0.78 0.72 0.71 0.68 0.62 0.62 0.58 0.48 0.42 0.39 0.36 0.34 0.33 0.32 0.31 0.30 0.31 0.33 0.33 0.34 0.35 0.38 0.39", "r²SCAN, half a hole": "0.00 0.00 0.00 0.00 0.01 0.03 0.08 0.15 0.26 0.37 0.59 0.81 0.80 0.81 0.93 1.04 1.06 1.10 1.06 0.98 0.92 0.79 0.76 0.82 0.78 0.66 0.58 0.52 0.48 0.46 0.43 0.38 0.37 0.37 0.37 0.36 0.37 0.39 0.42 0.42 0.40", "LAK, whole hole": "0.00 0.00 0.00 0.00 0.00 0.02 0.06 0.13 0.29 0.50 0.76 1.00 0.97 0.82 0.84 0.92 0.89 0.81 0.74 0.68 0.67 0.64 0.59 0.59 0.55 0.46 0.41 0.39 0.35 0.32 0.32 0.32 0.30 0.30 0.31 0.33 0.33 0.33 0.35 0.38 0.38"}, "peaks_in_eV_(and_Mb)": {"r²SCAN, whole hole": "533.7 (1.03), 535.6 (0.95)", "r²SCAN, half a hole": "533.7 (0.82), 536.6 (1.10), 539.6 (0.82)", "LAK, whole hole": "533.7 (1.03), 535.6 (0.92)"}, "edge_eV": {"r²SCAN, whole hole": 531.97, "r²SCAN, half a hole": 531.97, "LAK, whole hole": 531.9}, "mean_energy_eV": {"r²SCAN, whole hole": 538.35, "r²SCAN, half a hole": 538.71, "LAK, whole hole": 538.32}}, "change_from_the_perfect_film_eV": {"edge": {"r²SCAN, whole hole": -0.24, "r²SCAN, half a hole": -0.2, "LAK, whole hole": -0.26}, "mean energy": {"r²SCAN, whole hole": -0.05, "r²SCAN, half a hole": -0.03, "LAK, whole hole": -0.06}}, "run_times": ["r²SCAN ground state, with core levels and field gradients, in VASP, 2 runs (179 to 180 atoms): 716 to 852 s each on 16 vCPUs (AMD EPYC, Intel Xeon).", "r²SCAN single point with a core hole, and its absorption at that density, in VASP, 2 runs (179 to 180 atoms): 2,660 to 4,331 s each on 16 vCPUs (AMD EPYC, Intel Xeon).", "r²SCAN single point with half a core hole, and its absorption at that density, in VASP, 2 runs (179 to 180 atoms): 1,984 to 2,512 s each on 16 vCPUs (Intel Xeon).", "LAK single point with a core hole, and its absorption at that density, in VASP, 2 runs (179 to 180 atoms): 1,939 to 2,227 s each on 16 vCPUs (AMD EPYC, Intel Xeon).", "LAK ground state, with core levels and field gradients, in VASP, 2 runs (179 to 180 atoms): 830 to 874 s each on 16 vCPUs (Intel Xeon)."]}